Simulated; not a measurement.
{"formula": "Ti6Pd5Ge", "space_group": "Cmmm", "property": "relaxed structure and formation energy", "method": {"name": "r²SCAN", "program": "dft", "known_error": "On alloys and other crystals with few anions or none in our tests, it missed measured formation enthalpies by 0.05 eV per atom and volumes by 1.5% on average. Its competing phases and elements may have used any of our builds. Put on one zero, their energies agreed within 0.13 meV per atom in nine of ten, but about one magnetic run in fifty ended in another state."}, "notes": ["A learned potential took the relaxation's first steps, and DFT finished it. No distortion of lower symmetry was looked for, except any that an order of spins or orbitals brings, so the crystal may be unstable against one.", "The hull is built from a list of measured and predicted phases of these elements, in the same method. Most of those were relaxed by a learned potential and then loosely by DFT, which in a few left the potential's cell as it was.", "In our tests the cohesive energies of 22 transition metals missed by 0.4 eV per atom on average, and a compound carries its elements' errors in proportion.", "The states at the Fermi level are averaged over about 0.1 eV.", "A label such as Ti1 counts that element's sites, in the structure's order.", "The formation energy is relative to ω-Ti (lower in r²SCAN than its usual form), fcc Pd (ferromagnetic in r²SCAN, unlike the real metal; the moments lower that metal by about 10 meV per Pd atom) and diamond Ge.", "Our list of phases has no other structure of this formula, so none was compared.", "r²SCAN can give a metal moments that are too large, or that the real one lacks, and can choose the wrong order."], "caution": "Some of these results are doubtful; see the notes after them.", "values": {"formation_energy_eV_per_atom": -0.549, "energy_above_hull_meV_per_atom": 66, "cohesive_energy_eV_per_atom": 4.92, "band_gap_eV": 0.0, "states_at_fermi_level_per_eV_per_atom": 0.74, "unenhanced_sommerfeld_coefficient_mJ_per_K2_per_mol_of_atoms": 1.74, "density_g_per_cm3": 7.95, "volume_Å3_per_atom": 15.52, "magnetic_order": "antiferromagnetic", "kind_of_order_is_decided_in_this_method": false, "net_moment_μB_per_formula_unit": 0.0, "dimensions_of_bonding": 3, "is_polar": false, "nearest_neighbours_Å": {"Ti–Ge": 2.77, "Ti–Pd": 2.77}, "neighbours": {"Ti1": "2 Ge at 2.77 Å, 6 Pd (2 at 2.77, 2 at 2.78 and 2 at 2.79 Å) and 4 Ti at 2.84 Å [cuboctahedron]", "Ti2": "7 Pd (2 at 2.77, 3 at 2.78 and 2 at 2.79 Å), 1 Ge at 2.78 Å and 4 Ti (2 at 2.84 and 2 at 2.85 Å) [cuboctahedron]", "Pd1": "8 Ti (4 at 2.77 and 4 at 2.78 Å) and 4 Pd at 2.85 Å [cuboctahedron]", "Pd2": "8 Ti (4 at 2.78 and 4 at 2.79 Å) and 4 Pd (2 at 2.83 and 2 at 2.85 Å) [cuboctahedron]", "Pd3": "8 Ti (4 at 2.77, 2 at 2.78 and 2 at 2.79 Å), 2 Ge at 2.84 Å and 2 Pd at 2.85 Å [cuboctahedron]", "Ge": "8 Ti (4 at 2.77 and 4 at 2.78 Å) and 4 Pd at 2.84 Å [cuboctahedron]"}, "lowest_mixture_of_other_formulas": [{"formula": "Ti2Pd3", "space_group": "Cmcm", "share_of_atoms": 0.59, "formation_energy_eV_per_atom": -0.616, "structure_is_from": "the Materials Project"}, {"formula": "Ti5Ge3", "space_group": "P6_3/mcm", "share_of_atoms": 0.222, "formation_energy_eV_per_atom": -0.75, "structure_is_from": "the Materials Project"}, {"formula": "Ti2Pd", "space_group": "I4/mmm", "share_of_atoms": 0.188, "formation_energy_eV_per_atom": -0.453, "structure_is_from": "the Materials Project"}], "energy_above_that_mixture_meV_per_atom": 66}, "structure": {"cell": {"a": 4.002, "b": 12.113, "c": 7.683}, "sites": [["Ti", "4k", 0, 0, 0.2501], ["Ti", "8n", 0, 0.3338, 0.2505], ["Pd", "2b", 0.5, 0, 0], ["Pd", "4i", 0, 0.1672, 0], ["Pd", "4j", 0, 0.1662, 0.5], ["Ge", "2c", 0.5, 0, 0.5]], "relaxed_in": "r²SCAN", "before_relaxation": {"source": "a calculated one from the Alexandria database", "space_group": "Cmmm", "cell": {"a": 3.978, "b": 12.075, "c": 7.796}, "sites": [["Ti", "4k", 0, 0, 0.2492], ["Ti", "8n", 0, 0.3334, 0.2496], ["Pd", "2b", 0.5, 0, 0], ["Pd", "4i", 0, 0.1672, 0], ["Pd", "4j", 0, 0.1656, 0.5], ["Ge", "2c", 0.5, 0, 0.5]]}}, "notes_on_the_results": {"notes": ["The magnetic order is undecided, since the lowest states are too close to rank with confidence."]}, "run_times": {"relaxation_and_ground_state": ["The learned potential PET-MAD, first guess at the structure, which DFT may not use (12 atoms): 10 s on 4 vCPUs (AMD EPYC).", "r²SCAN single point, 10 runs (12 atoms): from 16 s (48 k-points, spin-polarised) to 80 s (162 k-points, spin-polarised, light settings) on 4 vCPUs (Intel Xeon), summing to 6.9 min.", "r²SCAN single point, 29 runs (spin-polarised): from 9 s (24 atoms, 81 k-points, light settings) to 98 s (24 atoms, 96 k-points, light settings) on 16 vCPUs, summing to 11 min.", "r²SCAN relaxation, 2 runs (spin-polarised, 5 steps): 32 s (12 atoms, 240 k-points) and 2.3 min (24 atoms, 300 k-points) on 16 vCPUs (Intel Xeon).", "r²SCAN single point, 3 runs (spin-polarised, light settings): from 30 s (24 atoms, 81 k-points) to 3.5 min (24 atoms, 96 k-points) on 16 vCPUs, summing to 6.0 min.", "r²SCAN single point with band energies (24 atoms, 300 k-points, bands at 130 k-points, spin-polarised): 71 s on 16 vCPUs (AMD EPYC).", "Together these used 6.1 vCPU-hours."]}}